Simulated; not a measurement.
{"formula": "Bi2(O2)F6", "space_group": "P2_1/c", "property": "orbital make-up of the electronic states", "method": {"name": "r²SCAN, with Löwdin's projections of the states", "program": "our DFT code", "known_error": "In our tests on 61 crystals, our DFT code and VASP agreed within 0.05 eV on a centre and 1 point on a share nine times in ten, but another choice of orbitals often changes a share by 10 to 60% of itself, and typically moves a centre by 0.1 eV, or by 0.3 for an early metal's d and 0.7 for a metal's p."}, "notes": ["Our DFT code projects the states on free atoms' orbitals, made orthogonal by Löwdin's method, and our own script averages over energy, so counts and shares are approximate.", "A shell's centre is the mean energy of the middle 80% of its filled states, over all its element's atoms, and its marks are the means around their 10% and 90% points. Its count includes its share of the bonds, so a formally empty shell has one too.", "What a shell has below the lowest energy that is counted, as in the 2s bands of N, O and F, is left out, so its count can be short.", "Energies are from the valence-band top, and states are counted down to −12 eV, or −17 for Bi 6s. A shell may have gaps between its marks, so its centre is a mean and needn't be a level. Weight in a distant band can pull a mark far out, and the centre too.", "The shares of the highest filled and the lowest empty state are means over any states that are degenerate with them. Those within 0.3 eV can differ, since a flatter band nearby can outweigh that state.", "The rest of the states lies in shells that aren't named, such as most elements' outer s, or in no orbital, as between the atoms.", "These states are calculated without spin–orbit coupling, which would split Bi 6p.", "The remaining notes are on the crystal's structure and ground state.", "Where the moments lie on non-metals, the gap in r²SCAN can be far narrower than a hybrid functional's.", "r²SCAN can choose the wrong magnetic order, or give one to a crystal that really has none."], "caution": "The crystal's structure or ground state is in some doubt; see the notes after the results.", "values": {"filled_shells": {"Bi 6s": {"electrons_per_atom": 1.9, "centre_eV": -7.38, "lower_mark_eV": -9.5, "upper_mark_eV": -0.7}, "Bi 6p": {"electrons_per_atom": 1.0, "centre_eV": -3.94, "lower_mark_eV": -4.9, "upper_mark_eV": -2.2}, "O 2p": {"electrons_per_atom": 3.7, "centre_eV": -4.74, "lower_mark_eV": -7.2, "upper_mark_eV": -0.2}, "F 2p": {"electrons_per_atom": 5.6, "centre_eV": -2.71, "lower_mark_eV": -4.5, "upper_mark_eV": -1.4}}, "shares_within_0.3_eV_of_the_valence_band_top_percent": {"O 2p": 83, "F 2p": 12, "Bi 6s": 4, "Bi 6p": 1}, "shares_within_0.3_eV_of_the_conduction_band_bottom_percent": {"O 2p": 94, "Bi 6p": 3, "F 2p": 2, "the rest": 2}, "shares_of_the_highest_filled_state_percent": {"F 2p": 48, "O 2p": 30, "Bi 6s": 19, "Bi 6p": 2, "the rest": 1}, "shares_of_the_lowest_empty_state_percent": {"O 2p": 90, "Bi 6p": 5, "F 2p": 2, "the rest": 2}}, "structure": {"cell": {"a": 4.386, "b": 11.662, "c": 5.943, "beta": 94.75}, "sites": [["Bi", "4e", 0.2169, 0.1522, 0.4602], ["O", "4e", 0.1089, 0.5097, 0.5656], ["F", "4e", 0.051, 0.723, 0.3759], ["F", "4e", 0.2484, 0.5647, 0.0505], ["F", "4e", 0.4099, 0.1815, 0.8174]], "relaxed_in": "r²SCAN", "starting_structure": "a calculated one from the Alexandria database"}, "ground_state": {"method": "r²SCAN", "program": "our DFT code", "energy_above_hull_meV_per_atom": 95, "magnetic_order": "antiferromagnetic", "kind_of_order_is_decided_in_this_method": false}, "notes_on_the_results": {"notes": ["The remaining notes are on the crystal's structure and ground state.", "The magnetic order is undecided, since the lowest states are too close to rank with confidence.", "The gap depends on the order: in r²SCAN and on the same k-points, another state, with a net moment of 1.0 μB per formula unit, has a gap that is 0.12 eV narrower."]}, "run_times": {"this_property": ["Our DFT code, r²SCAN single point with density of states (40 atoms, 45 k-points, 350-point k-mesh for the density of states, spin-polarised): 3.4 min on 16 vCPUs (AMD EPYC)."]}}